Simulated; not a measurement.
{"formula": "KNaHg2Br6", "space_group": "R-3", "property": "band gap", "method": {"name": "HSE06, without phonons or spin–orbit coupling, but for the values that name the coupling", "program": "dft", "known_error": "In our tests on 150 semiconductors to which it gave 1 to 4 eV, HSE06 missed the measured gap by 0.3 eV on average, and was up to about 1 eV too narrow in ionic ones."}, "notes": ["The change that spin–orbit coupling makes to the gap is from HSE06 made self-consistent with it.", "In our tests on 16 gaps under 4 eV, HSE06 with the coupling was 0.2 eV narrower than measured on average, and it can be 1 eV narrower in an ionic crystal."], "structure": {"cell": {"a": 7.595, "c": 20.186}, "sites": [["K", "3a", 0, 0, 0], ["Na", "3b", 0, 0, 0.5], ["Hg", "6c", 0, 0, 0.248], ["Br", "18f", 0.0097, 0.318, 0.4186]], "relaxed_in": "r²SCAN+rVV10", "starting_structure": "a calculated one from the Alexandria database"}, "values": {"band_gap_eV": 3.56, "gap_type": "direct", "valence_top_at": "Γ", "conduction_bottom_at": "Γ", "least_direct_gap_eV": 3.56, "band_gap_with_spin_orbit_eV": 3.45, "least_direct_gap_with_spin_orbit_eV": 3.45}, "ground_state": {"method": "r²SCAN+rVV10", "program": "dft", "energy_above_hull_meV_per_atom": 64, "band_gap_eV": 2.77, "band_gap_with_spin_orbit_eV": 2.67, "magnetic_order": "none"}, "run_times": {"this_property": ["HSE06 single point with band energies (10 atoms, 3×3×3 k-mesh, bands at 3 k-points): 9 s on 16 vCPUs (AMD EPYC).", "HSE06 single point (10 atoms, 16 k-points): 4 s on 16 vCPUs (AMD EPYC).", "HSE06+SOC single point (10 atoms, 16 k-points): 24 s on 16 vCPUs (Intel Xeon).", "Together these used 9.9 vCPU-minutes."]}}